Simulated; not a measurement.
{"material": "amorphous Ti₇₁Nb₂₉ oxide", "nominal_atomic_percent": {"Nb": 9.22, "O": 68.2, "Ti": 22.58}, "how_its_cells_were_made": "The learned potential PET-MAD-S 1.6 cooled 6 melts of about 101 atoms (starting temperature 3400 to 3700 K) at 74 to 81 K/ps, with its pressure corrected to DFT's, to 45% of their starting temperature, and then to 300 K in a few ps. VASP, in r²SCAN+rVV10 without spin, then relaxed each glass's atoms and volume at 0 K. Springs kept the hot anions from pairing. So fast a quench leaves more disorder than a real glass has, and the composition may really crystallise or unmix.", "cell": "Number 2 of 6. One cell's values scatter about the glass's.", "atoms_in_the_cell": {"Nb": 8, "O": 66, "Ti": 23}, "structure": {"method": "A learned potential's quench, last relaxed in r²SCAN+rVV10 by our DFT code.", "cubic_cell_side_angstrom": 10.45, "positions_angstrom": {"Nb": [[9.08, 6.67, 8.78], [4.21, 1.45, 9.44], [0.35, 9.42, 3.38], [1.04, 4.8, 4.17], [9.13, 9.85, 9.87], [9.92, 1.88, 7.71], [2.34, 1.42, 6.63], [10.39, 9.06, 6.67]], "O": [[2.23, 0.89, 8.55], [6.23, 7.04, 2.04], [5.8, 0.38, 9.57], [9.41, 7.91, 3.49], [10.01, 8.03, 9.6], [5.92, 4.54, 1.47], [3.6, 8.15, 2.91], [10.26, 5.57, 5.25], [5.29, 7.5, 7.34], [8.58, 0.5, 0.88], [9.47, 7.39, 6.92], [1.08, 8.66, 1.94], [4.48, 1.34, 3.14], [3.95, 9.44, 8.42], [0.19, 2.6, 9.46], [5.12, 9.48, 4.75], [0.93, 8.83, 5.11], [9.84, 10.33, 8.05], [3.99, 2.37, 7.69], [1.41, 8.73, 7.9], [1.94, 5.31, 0.07], [5.24, 6.16, 4.37], [3.29, 2.46, 5.31], [4.73, 5.13, 9.67], [10.25, 5.29, 8.71], [3.1, 0.46, 0.23], [3.06, 10.28, 6.13], [7.76, 8.86, 8.89], [2.6, 3.06, 9.92], [3.51, 3.49, 2.35], [6.19, 3.59, 3.77], [8.07, 6.18, 0.05], [2.85, 4.98, 5.04], [8.19, 5.8, 3.11], [2.32, 0.16, 3.47], [1.78, 6.35, 3.23], [1.1, 3.02, 7.27], [7.37, 9.97, 3.51], [0.53, 0.84, 6.28], [3.7, 6.1, 1.57], [7.27, 5.96, 8.13], [1.36, 2.03, 1.76], [6.67, 1.6, 1.64], [10.4, 6.57, 1.25], [1.14, 2.8, 4.19], [6.04, 9.81, 6.97], [8.49, 1.31, 9.13], [8.83, 2.85, 4.05], [3.3, 7.63, 5.64], [4.79, 2.65, 0.28], [9.06, 3.0, 1.23], [7.63, 5.11, 5.46], [10.06, 0.61, 3.07], [7.28, 7.57, 5.47], [0.18, 4.39, 2.6], [2.68, 4.9, 7.81], [5.52, 7.83, 10.06], [0.59, 10.3, 10.27], [8.7, 2.85, 6.81], [8.79, 9.81, 5.78], [8.24, 8.71, 1.09], [6.81, 1.48, 5.44], [2.74, 8.05, 0.13], [5.32, 4.63, 6.58], [5.25, 9.59, 1.76], [7.13, 3.58, 9.61]], "Ti": [[5.92, 9.09, 8.77], [5.38, 2.78, 2.29], [3.66, 4.47, 0.52], [7.05, 10.14, 5.4], [7.57, 3.13, 5.21], [3.47, 6.68, 4.2], [7.09, 10.11, 1.84], [2.64, 2.04, 3.3], [8.71, 6.63, 4.85], [1.4, 4.24, 8.9], [3.68, 4.02, 6.54], [6.54, 5.21, 9.82], [4.76, 7.72, 1.25], [4.12, 9.9, 3.31], [7.86, 2.22, 0.22], [8.77, 7.03, 1.72], [10.09, 2.57, 2.72], [2.3, 9.36, 9.34], [1.8, 6.87, 1.29], [1.43, 1.55, 0.01], [4.32, 8.96, 6.47], [6.37, 5.45, 3.07], [6.3, 6.24, 6.48]]}}, "density": {"method": "The volume that VASP's r²SCAN+rVV10 gave after the learned potential's quench.", "known_error": "It was 4% from the measured density (root mean square) in 45 oxide glasses and dense films.", "g_per_cm3": 4.22}, "thermal_conductivity": {"method": "Calculated by the harmonic theory of Allen and Feldman, in r²SCAN+rVV10 without spin, by our plane-wave PAW DFT code. That relaxed the cell's atoms again at its volume, to 0.003 eV/Å, and found its force constants by perturbation theory, at 500 eV and Γ. They were interpolated to 4×4×4 wavevectors, with the long-ranged forces of the Born charges. A mode's diffusivity sums its couplings to the others by the heat flux, and we gave that sum's delta function a Gaussian's standard deviation of 1.2 meV, which is four spacings of the lower half of the modes. The modes have Bose–Einstein statistics, and the structure is frozen at every temperature. Anharmonicity, the long free paths of sound waves, any electrons' heat and a film's interfaces are left out.", "known_error": "It usually reads low, and it failed its check on films. For about 55 bulk oxide glasses at room temperature, it gave a median 0.8 of the measured value, and 0.65 to 1.1 for eight in ten. About a quarter of those were measured as diffusivities, which we multiplied by our own heat capacities. For 19 oxide and nitride films the median was 0.8 too, but that range was 0.5 to 1.6, and it predicted the changes between one laboratory's films no better than assuming none. In–Zn and In–Ga–Zn oxides read 0.45 to 0.75, and no oxide of Hf or Zr could be checked. Other temperatures are nearly unchecked, and the cold values can be much lower still, as Si₃N₄'s was at 100 K.", "cautions": ["Some of these results are doubtful; see the notes after them."], "at_300_k_w_per_m_k": 1.11, "along_x_y_and_z_at_300_k_w_per_m_k": [1.11, 1.09, 1.12], "by_temperature_w_per_m_k": {"100 K": 0.499, "150 K": 0.727, "200 K": 0.895, "250 K": 1.02, "300 K": 1.11, "400 K": 1.22, "500 K": 1.28, "600 K": 1.32}, "notes_on_the_results": {"cautions": ["In this cell, some interpolated modes away from Γ are imaginary, and are left out.", "In this cell, halving or doubling the Gaussian changes the value at 100 K by 12%."]}}, "dielectric_response": {"method": "Perturbation theory in r²SCAN+rVV10 by our DFT code, on a shifted 2×2×2 mesh, with the ions' part from the harmonic modes at Γ. One soft mode can dominate that part in a cell.", "known_error": "These weren't themselves checked against measurements. In 356 oxide cells both constants were a median 2% above those of a method in VASP, whose static constant erred by about 25% against measured oxides. That one was 1.6 to 1.8 times too high for five of nine films with much La or Zr, and only 0.4 to 0.6 of the four highest measured constants, those of Nb₂O₅, SrTa₂O₆, LaLuO₃ and a bismuth borate.", "electronic_dielectric_constant": 5.53, "static_dielectric_constant": 45.7, "mean_born_charges_e": {"Nb": 6.1, "O": -2.67, "Ti": 5.53}}, "run_times": ["r²SCAN+rVV10 relaxation, perturbation theory with a field and Allen–Feldman sums in our DFT code (97 atoms): 489 s on 16 vCPUs (AMD EPYC)."]}